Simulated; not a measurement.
{"formula": "La3SnN", "space_group": "Pm-3m", "property": "Mössbauer parameters", "of": {"nucleus": "119Sn"}, "method": {"name": "r²SCAN+rVV10", "program": "dft", "known_error": "In our tests its isomer shifts missed 27 measured ones by 0.12 mm/s on average, and its splittings were typically a quarter off, and too large for tin(II)."}, "notes": ["The parameters are for atoms at rest. Velocities are for the γ ray of 23.87 keV.", "The isomer shift is against CaSnO₃ or SnO₂, from the density at the nucleus by a straight line that is fitted to the measured shifts of 27 sites. How well it ranks similar crystals hasn't been tested.", "The values leave out spin–orbit coupling."], "structure": {"cell": {"a": 5.089}, "sites": [["La", "3c", 0, 0.5, 0.5], ["Sn", "1a", 0, 0, 0], ["N", "1b", 0.5, 0.5, 0.5]], "relaxed_in": "r²SCAN+rVV10", "starting_structure": "a calculated one from the Materials Project"}, "values": {"sites": {"Sn": {"isomer_shift_mm_per_s": 1.76, "quadrupole_splitting_mm_per_s": 0}}}, "ground_state": {"method": "r²SCAN+rVV10", "program": "dft", "energy_above_hull_meV_per_atom": 0, "magnetic_order": "none"}, "notes_on_the_results": {"notes": ["By Löwdin's projections, Sn's valence shell holds 1.38 s and 3.11 p electrons. These counts move charge from anions to cations, so they compare only between sites with like neighbours, and to about 0.03 electron. In a few test crystals an s electron was worth about +3.6 mm/s of shift, and a p electron −0.4."]}, "run_times": {"this_property": ["r²SCAN+rVV10 single point with electric field gradients, 2 runs (5 atoms): 14 s (1,458 k-points) and 20 s (3,456 k-points) on 4 vCPUs (AMD EPYC).", "r²SCAN+rVV10 single point (5 atoms, 686 k-points): 9 s on 4 vCPUs (AMD EPYC).", "Together these used 2.9 vCPU-minutes."]}}